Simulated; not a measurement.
{"formula": "Ni2RhIr2", "space_group": "P-3m1", "property": "plasma frequency and Fermi velocity", "method": {"name": "r²SCAN", "program": "The DFT code and BoltzTraP2 26.3.1", "known_error": "In our tests on 28 metals, its plasma frequencies missed the measured ones by 13% in the median and were mostly too high, most of all in the magnets Fe and FeSn, at 1.7 and 2.6 times the measured."}, "notes": ["BoltzTraP2 interpolated the bands from 954 irreducible k-points. The sums over the Fermi surface are at 300 K, without spin–orbit coupling. The plasma frequency is Drude's, unscreened. All electrons are taken to have one mean free path λ, which isn't calculated. Correlations that make electrons heavier are left out.", "These are the figures of the magnetic order that is given, and can change much with that order.", "The remaining notes are on the crystal's structure and ground state.", "r²SCAN can give a metal moments that are too large, or that the real one lacks, and can choose the wrong order."], "structure": {"cell": {"a": 2.667, "c": 10.498}, "sites": [["Ni", "2d", "1/3", "2/3", 0.4076], ["Rh", "1a", 0, 0, 0], ["Ir", "2d", "1/3", "2/3", 0.787]], "relaxed_in": "r²SCAN", "starting_structure": "a calculated one from the Alexandria database"}, "values": {"plasma_frequency_eV": 6.56, "rms_fermi_velocity_1e5_m_per_s": 4.43, "resistivity_times_mean_free_path_1e-16_ohm_m2": 5.94, "lowest_plasma_frequency_eV": 4.9, "highest_plasma_frequency_eV": 7.25, "resistivity_times_mean_free_path_along_best_axis_1e-16_ohm_m2": 5.07, "resistivity_times_mean_free_path_along_worst_axis_1e-16_ohm_m2": 9.06, "spin_polarisation_of_current_percent": 16}, "ground_state": {"method": "r²SCAN", "program": "dft", "energy_above_hull_meV_per_atom": 76, "magnetic_order": "ferromagnetic"}, "notes_on_the_results": {"notes": ["The plasma frequency is 7.25 eV in the ab plane and 4.90 along c, with a root mean square of 6.56.", "The resistivity times λ is 5.07 × 10⁻¹⁶ Ω m² in the ab plane and 9.06 along c, with a harmonic mean of 5.94.", "The mean plasma frequency is 4.99 eV for the majority spin and 4.26 eV for the minority spin, which add in squares. In these sums the two spins have 0.44 and 0.65 states per eV and atom, with root-mean-square velocities of 5.32 and 3.71 × 10⁵ m/s. With one relaxation time, the current's spin polarisation is 16%, in favour of the majority spin."]}, "run_times": {"this_property": ["r²SCAN single point with band energies, 6 runs (5 atoms, 2,304 k-points, spin-polarised): from 11 s (bands at 477 k-points) to 32 s (bands at 320 k-points) on 16 vCPUs, summing to 2.3 min.", "BoltzTraP2, band interpolation and Boltzmann transport, 3 runs (5 atoms, 21 bands): from 14 s (147 irreducible k-points) to 27 s (954 irreducible k-points) on 4 vCPUs (AMD EPYC), summing to 59 s.", "Together these used 40 vCPU-minutes."]}}